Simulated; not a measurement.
{"step": "SiClI* → SiCl* + I*", "face": "C54-TiSi₂(111)", "about": "Part of a network of reactions for the thermal atomic layer deposition of TiSi2 on itself. The slab was cut from the crystal at rev-vdW-DF2's lattice (a = 4.805, b = 8.267, c = 8.541 Å), and is 6.9 Å thick, with its lowest 42% of atoms held and Si outermost. In rev-vdW-DF2 it had the lowest surface energy of 26 endings of 9 low-index faces that aren't polar, each in its smallest cell, at chemical potentials midway between those of the film's equilibria with its two neighbouring solids. In rev-vdW-DF2's tests of this slab with Cl, CO and an adatom, a finer k-mesh than the energies' moved an energy of adsorption by up to 0.01 eV (1.1%), a wider cell (where the site was the same) by 0.006 eV (0.5%), and more held layers by 0.04 eV (3.5%), where the percentages are of those energies' mean size. The film is taken to be this form of the crystal, though it may grow in another, or be amorphous.", "method": "Plane-wave PAW DFT in our DFT code. rev-vdW-DF2 made the structures and vibrations, from starts that learned potentials proposed, and r²SCAN+rVV10, optB88-vdW and RPBE are single points on those structures. optB88-vdW is close kin to rev-vdW-DF2, so their agreement shows little, and RPBE has no dispersion, so it binds large fragments too weakly. A star marks what is adsorbed. Each fragment is alone in its cell on a clean face, where a film that grows is crowded and rough. Energies are electronic, with no zero-point energy unless they say so. The slab is Ti24Si48, with its lowest 30 atoms held, in a cell of 1.36 nm² by 22.5 Å, with a dipole correction. Its k-mesh is 2×2 shifted for structures and 3×3 for energies, which are extrapolated from a Gaussian smearing of 0.2 eV. Each energy had a search for lower electronic states. rev-vdW-DF2's also tested for a magnet, and the other methods have spin only where it found one. Wavenumbers are with the slab held still, so by the reduced mass the stretch of a bond to one of its atoms is too low, by up to about half where that atom is much the lighter. Reactants and products are each at their lowest found, and apart, from runs that aren't among those timed here. Atoms count as bonded within 1.22 times the sum of their covalent radii plus 0.1 Å, and hollows of different stacking aren't told apart.", "search": "The learned potential PET-MAD began 18 scans and 40 guesses with the bonds half made, and refined the lowest, which it also tried at 24 other places. Another learned potential climbed from 32 copies of the lowest tops. DFT tried 3 of the lowest paths, and a lower one may exist. Moves between sites and conformers are taken to be faster than the step. One calculator jumped between all these structures, which is the likely cause of any warning on its trajectory's energy.", "known_errors": ["Against 15 barriers of small molecules on Ru, Rh, Ir and NiAl, derived from measurements (three are those of functionals that match molecular beams, one of them RPBE), the mean absolute error was 0.41 eV (46% of the mean size) in rev-vdW-DF2, 0.50 (55%) in r²SCAN+rVV10, 0.35 (39%) in optB88-vdW and 0.16 (18%) in RPBE. On average rev-vdW-DF2 put the 7 from the gas 0.56 eV (77%) too low, the 5 splittings on the surface 0.29 eV (31%) too low and the 3 recombinations 0.28 eV (22%) too high. In rev-vdW-DF2, 29 differences between them of over 0.2 eV (0.87 on average) were 58% off, and 86% had the right sign. So rev-vdW-DF2 missed our pass mark (0.2 eV and 25%, with differences under 50% off and 85% right in sign). RPBE met it. Trends between faces are barely tested. No measured case had a halogen, a precursor or a large ligand, or was on Mo or a silicide.", "A random 162 steps were searched again on PET-MAD alone, about three times as hard and from another seed. In rev-vdW-DF2 its top was over 0.1 eV lower (about 14% of a typical barrier) in 24, and that much higher in 11. Only 10 of the lower ones were converged saddles that lead to the products, and those were at most 0.5 eV lower.", "As a test of the program alone, VASP made r²SCAN+rVV10 single points on the same structures for 1099 steps of smaller fragments without spin. Its barriers differed from our DFT code's by a mean 0.004 eV (0.6% of their mean size), and by at most 0.03."], "outcome": "The top is a saddle that was converged on DFT's forces, with a negative curvature along its mode. DFT relaxations from its two sides gave the structures before and after it. Those could stop at 0.05 eV/Å, so either may be a shelf and no true minimum.", "top_above_the_reactants_eV": {"rev-vdW-DF2": 0.43, "r²SCAN+rVV10": 0.56, "optB88-vdW": 0.44, "RPBE": 0.55, "range": "0.13 eV, 26% of their mean size (0.13 eV without RPBE)"}, "reaction_energy_eV": {"rev-vdW-DF2": -0.13, "r²SCAN+rVV10": -0.09, "optB88-vdW": -0.03, "RPBE": -0.03, "range": "0.10 eV, of values near zero (0.10 eV without RPBE)", "signs": "too near zero to tell"}, "rates": {"about": "By transition-state theory, at kT/h over the highest in free energy of the top and the two sides, with no tunnelling, diffusion or count of equivalent paths. Where two fragments meet, a constant is per site, and is to be multiplied by both coverages. The adsorbate's atoms vibrate harmonically on a rigid slab, with imaginary modes and those under 50 cm⁻¹ raised to that, which understates the entropy of what is loosely bound.", "°C": [200, 300, 400], "forward": {"rev-vdW-DF2_zero_point_change_to_the_top_eV": -0.01, "rev-vdW-DF2_prefactor_over_the_top_at_300_°C_per_s": "4.7e+12", "log10_rate_constant_per_s": {"rev-vdW-DF2": [8.2, 9.0, 9.5], "r²SCAN+rVV10": [6.8, 7.8, 8.6], "optB88-vdW": [8.1, 8.9, 9.5], "RPBE": [6.9, 7.9, 8.6], "range": [1.4, 1.2, 0.9], "range_without_RPBE": [1.4, 1.2, 0.9]}}, "backward": {"rev-vdW-DF2_zero_point_change_to_the_top_eV": -0.01, "rev-vdW-DF2_prefactor_over_the_top_at_300_°C_per_s": "4.8e+12", "log10_rate_constant_per_s": {"rev-vdW-DF2": [6.7, 7.8, 8.5], "r²SCAN+rVV10": [5.9, 7.1, 7.9], "optB88-vdW": [7.8, 8.7, 9.3], "RPBE": [6.6, 7.6, 8.4], "range": [1.9, 1.6, 1.4], "range_without_RPBE": [1.9, 1.6, 1.4]}}}, "in_rev-vdW-DF2": {"apart": {"SiClI*": "Si to 2 Si and 1 Ti", "I*": "I to 1 Si and 1 Ti", "SiCl*": "Si to 3 Si and 2 Ti"}, "along_the_path": {"before": {"eV_against_the_top_on_the_structures_mesh": -0.17, "parting_Si2–I3_Å": 2.69, "bonded": "Si to 2 Si and 1 Ti; I to 1 Ti"}, "top": {"eV_against_the_top_on_the_structures_mesh": 0.0, "parting_Si2–I3_Å": 3.74, "bonded": "Si to 1 Si and 1 Ti; I to 1 Si and 1 Ti"}, "after": {"eV_against_the_top_on_the_structures_mesh": -0.36, "parting_Si2–I3_Å": 5.3, "bonded": "Si to 3 Si and 2 Ti; I to 1 Si and 1 Ti"}}, "at_the_top": {"bonds_to_the_slab_Å": {"Si2–Si(s)": [2.32], "Si2–Ti(s)": [2.37], "I3–Si(s)": [2.88], "I3–Ti(s)": [3.01]}, "own_bonds_Å": {"Cl1–Si2": 2.06}, "bader_charge_e": -0.51, "bader_charges_e": {"Cl1": -0.72, "Si2": 0.62, "I3": -0.41}, "work_function_eV": {"clean": 4.68, "with_it": 4.81}, "d_band_centre_of_the_bonded_atoms_when_clean_eV": 1.13, "largest_move_of_a_slab_atom_Å": 0.49, "wavenumbers_cm-1": "28i 34 40 59 77 97 190 253 566", "structure_Å": "Cl1 0.00 0.00 3.30; Si2 0.04 0.30 1.26; I3 -2.36 3.11 1.84; Ti(s) -0.44 -0.17 -1.01; Si(s) 1.20 2.03 0.24; Ti(s) -3.47 3.66 -0.91; Si(s) -1.49 2.11 -0.71"}}, "run_times": ["a search for a fragment's poses with the learned potential PET-MAD (75 atoms): 330 s on 16 vCPUs (AMD EPYC).", "a search for a step's saddles with the learned potential PET-MAD (75 atoms): 443 s on 16 vCPUs (AMD EPYC).", "rev-vdW-DF2 search for a saddle and its ends in our DFT code, with the learned potential PET-MAD choosing the steps (75 atoms): 670 s on 16 vCPUs (AMD EPYC).", "rev-vdW-DF2 relaxation of a slab in our DFT code (72 atoms): 25 s on 16 vCPUs (AMD EPYC).", "rev-vdW-DF2 single point on a slab in our DFT code, with a search for lower electronic states, 3 runs (72 to 75 atoms): 15 to 331 s each on 16 vCPUs (AMD EPYC).", "r²SCAN+rVV10 single point on a slab in our DFT code, with a search for lower electronic states, 2 runs (72 to 75 atoms): 68 to 123 s each on 16 vCPUs (AMD EPYC).", "optB88-vdW single point on a slab in our DFT code, with a search for lower electronic states, 2 runs (72 to 75 atoms): 23 to 54 s each on 16 vCPUs (AMD EPYC).", "RPBE single point on a slab in our DFT code, with a search for lower electronic states, 2 runs (72 to 75 atoms): 31 s each on 16 vCPUs (AMD EPYC).", "searches for saddles and their ends with a learned potential, and not DFT (75 atoms): 14 s on one shared H100.", "rev-vdW-DF2 force constants of an adsorbate by finite differences in our DFT code (75 atoms): 306 s on 16 vCPUs (AMD EPYC)."]}